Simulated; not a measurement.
{"formula": "Ca2Au2Sn", "space_group": "Immm", "property": "relaxed structure and formation energy", "method": {"name": "r²SCAN", "program": "dft", "known_error": "On alloys and other crystals with few anions or none in our tests, it missed measured formation enthalpies by 0.05 eV per atom and volumes by 1.5% on average. Its competing phases and elements may have used any of our builds. Put on one zero, their energies agreed within 0.13 meV per atom in nine of ten, but about one magnetic run in fifty ended in another state."}, "notes": ["A learned potential took the relaxation's first steps, and DFT finished it. No distortion of lower symmetry was looked for, except any that an order of spins or orbitals brings, so the crystal may be unstable against one.", "The values with spin–orbit coupling rest on a further run, with no atom moved. All the others leave it out.", "The hull is built from a list of measured and predicted phases of these elements, in the same method. Most of those were relaxed by a learned potential and then loosely by DFT, which in a few left the potential's cell as it was.", "In our tests the cohesive energies of 22 transition metals missed by 0.4 eV per atom on average, and a compound carries its elements' errors in proportion.", "The states at the Fermi level are averaged over about 0.1 eV.", "The formation energy is relative to fcc Ca, fcc Au and grey Sn.", "r²SCAN puts grey tin, the reference for Sn, about 0.1 eV per atom too far below white tin, the metal (against the real difference in Mehl et al., arXiv:2010.07168). So a metal's formation energy can be about 0.1 eV too high for each Sn atom, as our fit to measured intermetallics also finds, with a wide scatter. That changes its energy above the hull only where elemental Sn is a competing phase."], "structure": {"cell": {"a": 4.482, "b": 6.396, "c": 8.55}, "sites": [["Ca", "4i", 0, 0, 0.2946], ["Au", "4g", 0, 0.2853, 0], ["Sn", "2b", 0, 0.5, 0.5]], "relaxed_in": "r²SCAN", "before_relaxation": {"source": "a calculated one from the Alexandria database", "space_group": "Immm", "cell": {"a": 4.556, "b": 6.376, "c": 8.642}, "sites": [["Ca", "4i", 0, 0, 0.295], ["Au", "4g", 0, 0.2831, 0], ["Sn", "2b", 0, 0.5, 0.5]]}}, "values": {"formation_energy_eV_per_atom": -0.801, "energy_above_hull_meV_per_atom": 27, "cohesive_energy_eV_per_atom": 3.66, "band_gap_eV": 0.0, "states_at_fermi_level_per_eV_per_atom": 0.27, "unenhanced_sommerfeld_coefficient_mJ_per_K2_per_mol_of_atoms": 0.64, "density_g_per_cm3": 8.03, "volume_Å3_per_atom": 24.51, "magnetic_order": "none", "formation_energy_with_spin_orbit_eV_per_atom": -0.805, "band_gap_with_spin_orbit_eV": 0.0, "states_at_fermi_level_with_spin_orbit_per_eV_per_atom": 0.26, "dimensions_of_bonding": 3, "is_polar": false, "nearest_neighbours_Å": {"Au–Au": 2.75, "Au–Sn": 2.89, "Ca–Au": 3.11}, "neighbours": {"Ca": "6 Au (2 at 3.11 and 4 at 3.16 Å), 4 Sn (2 at 3.37 and 2 at 3.65 Å) and 1 Ca at 3.51 Å", "Au": "1 Au at 2.75 Å, 2 Sn at 2.89 Å and 6 Ca (2 at 3.11 and 4 at 3.16 Å)", "Sn": "4 Au at 2.89 Å and 8 Ca (4 at 3.37 and 4 at 3.65 Å)"}, "lowest_mixture_of_other_formulas": [{"formula": "Ca3Au3Sn", "space_group": "Pnma", "share_of_atoms": 0.7, "formation_energy_eV_per_atom": -0.839, "structure_is_by_analogy": true}, {"formula": "CaAuSn", "space_group": "Pnma", "share_of_atoms": 0.3, "formation_energy_eV_per_atom": -0.802, "structure_is_from": "the Materials Project"}], "energy_above_that_mixture_meV_per_atom": 27}, "notes_on_the_results": {"notes": ["Another structure of this formula, one built by analogy with a form of Ca₂Au₂Pb, in space group P4/mbm, lies 19 meV per atom above the crystal.", "No lower state came from starting with parallel spins.", "Its electrons could fill whole bands, but these overlap the next by at least 1.64 eV."]}, "run_times": {"relaxation_and_ground_state": ["The learned potential PET-MAD, first guess at the structure, which DFT may not use (5 atoms): 10 s on 4 vCPUs (Intel Xeon).", "r²SCAN single point, 5 runs (5 atoms): from 8 s (72 k-points, spin-polarised) to 18 s (768 k-points) on 4 vCPUs (AMD EPYC), summing to 61 s.", "r²SCAN relaxation (5 atoms, 288 k-points, 6 steps): 19 s on 4 vCPUs (AMD EPYC).", "r²SCAN single point with band energies (5 atoms, 360 k-points, bands at 286 k-points): 26 s on 4 vCPUs (AMD EPYC).", "r²SCAN single point with density of states (5 atoms, 256 k-points, 2,048-point k-mesh for the density of states): 17 s on 4 vCPUs (AMD EPYC).", "r²SCAN+SOC single point with density of states (5 atoms, 256 k-points, 2,048-point k-mesh for the density of states): 24 s on 16 vCPUs (AMD EPYC).", "Together these used 15 vCPU-minutes."]}}